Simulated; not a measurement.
{"formula": "As2O2Cl6", "space_group": "P2_1/c", "property": "relaxed structure and formation energy", "method": {"name": "r²SCAN+rVV10", "program": "dft", "known_error": "On crystals of molecules or chains in our tests, it missed measured formation enthalpies by 0.07 eV per atom and volumes by 3% on average. Its competing phases and elements may have used any of our builds. Put on one zero, their energies agreed within 0.13 meV per atom in nine of ten, but about one magnetic run in fifty ended in another state."}, "notes": ["A learned potential took the relaxation's first steps, and DFT finished it. No distortion of lower symmetry was looked for, except any that an order of spins or orbitals brings, so the crystal may be unstable against one.", "The hull is built from a list of measured and predicted phases of these elements, in the same method. Most of those were relaxed by a learned potential and then loosely by DFT, which in a few left the potential's cell as it was.", "The cohesive energy is relative to free atoms, and not to free molecules.", "A label such as Cl1 counts that element's sites, in the structure's order.", "The formation energy is relative to grey As, O₂ molecules and Cl₂ molecules.", "In a crystal of molecules, the gap in r²SCAN+rVV10 was typically 35 to 45% narrower than by G₀W₀ in our tests."], "caution": "Some of these results are doubtful; see the notes after them.", "values": {"formation_energy_eV_per_atom": -0.841, "energy_above_hull_meV_per_atom": 0, "cohesive_energy_eV_per_atom": 2.81, "band_gap_eV": 3.04, "gap_is_direct": false, "least_direct_gap_eV": 3.1, "density_g_per_cm3": 2.85, "volume_Å3_per_atom": 22.98, "magnetic_order": "none", "dimensions_of_bonding": 0, "is_polar": false, "nearest_neighbours_Å": {"As–O": 1.73, "As–Cl": 2.13}, "neighbours": {"As": "2 O at 1.73 and 1.91 Å (81° apart) and 3 Cl (1 at 2.13, 1 at 2.14 and 1 at 2.20 Å) [AsO₂Cl₃ trigonal bipyramid]", "O": "2 As at 1.73 and 1.91 Å (99° apart)", "Cl1": "1 As at 2.13 Å", "Cl2": "1 As at 2.20 Å", "Cl3": "1 As at 2.14 Å"}, "lowest_mixture_of_other_formulas": [{"formula": "AsCl3", "space_group": "P2_12_12_1", "share_of_atoms": 0.48, "formation_energy_eV_per_atom": -0.905, "structure_is_from": "the Materials Project"}, {"formula": "As2O5", "space_group": "P2_12_12_1", "share_of_atoms": 0.28, "formation_energy_eV_per_atom": -1.263, "structure_is_from": "the Materials Project"}, {"formula": "Cl2", "space_group": "Cmce", "share_of_atoms": 0.24, "formation_energy_eV_per_atom": -0.207, "structure_is_from": "the Materials Project"}], "energy_above_that_mixture_meV_per_atom": -3}, "structure": {"cell": {"a": 8.041, "b": 6.065, "c": 10.181, "beta": 112.21}, "sites": [["As", "4e", 0.1602, 0.0597, 0.4884], ["O", "4e", 0.0211, 0.6925, 0.9938], ["Cl", "4e", 0.1552, 0.5407, 0.7866], ["Cl", "4e", 0.2963, 0.1242, 0.9901], ["Cl", "4e", 0.3819, 0.5724, 0.1625]], "relaxed_in": "r²SCAN+rVV10", "before_relaxation": {"source": "a calculated one from the Materials Project", "space_group": "P2_1/c", "cell": {"a": 8.27, "b": 6.358, "c": 10.388, "beta": 113.03}, "sites": [["As", "4e", 0.1582, 0.0552, 0.4919], ["O", "4e", 0.0202, 0.6836, 0.9934], ["Cl", "4e", 0.1555, 0.5372, 0.7941], ["Cl", "4e", 0.2912, 0.1429, 0.9977], ["Cl", "4e", 0.3738, 0.5737, 0.1648]]}}, "notes_on_the_results": {"notes": ["Through its 2 O and 3 Cl, As shares an edge with 1 As.", "The strongest bonds, judged by their lengths, form separate As₂O₂Cl₆ groups, and the shortest contact between those is O–Cl at 3.20 Å.", "Learned potentials relaxed some other structures of this formula and put them higher, and DFT didn't calculate them, so one may still be lower.", "No moments survive from a start with parallel spins.", "The band gap is indirect, from the zone-boundary point k = (0, 0.5, 0) to Γ. The least direct gap lies at Γ. Here k is in the reciprocal axes of the conventional cell."]}, "run_times": {"relaxation_and_ground_state": ["r²SCAN+rVV10 single point (20 atoms, 24 k-points, spin-polarised): 8 s on 16 vCPUs (AMD EPYC).", "r²SCAN+rVV10 relaxation, 2 runs (20 atoms): 13 s (24 k-points, 8 steps) and 15 s (100 k-points, 2 steps) on 16 vCPUs (AMD EPYC).", "r²SCAN+rVV10 single point with band energies, 2 runs (20 atoms, 24 k-points): 9 s (bands at 27 k-points) and 11 s (bands at 62 k-points) on 16 vCPUs (AMD EPYC).", "Together these used 15 vCPU-minutes."]}}